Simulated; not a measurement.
{"formula": "AuGeS", "space_group": "Pca2_1", "property": "electric field gradients and quadrupole couplings", "method": {"name": "r²SCAN", "program": "dft", "known_error": "These runs use's own PAW data, which differ from the ground state's."}, "notes": ["The gradients are for atoms at rest. Vzz is the tensor's principal value of largest size. A coupling is the size of eQVzz/h, for the isotope's tabulated quadrupole moment Q (Stone, IAEA, INDC(NDS)-0833, 2021).", "Spin–orbit coupling is left out, which can move the gradients at and beside Au. In our tests it moved some heavy elements' by next to nothing, and Bi's in Bi₂Se₃ by over half."], "caution": "Some of these results are doubtful; see the notes after them.", "structure": {"cell": {"a": 6.076, "b": 6.112, "c": 6.367}, "sites": [["Au", "4a", 0.0065, 0.2452, 0], ["Ge", "4a", 0.1055, 0.1373, 0.3847], ["S", "4a", 0.1136, 0.6398, 0.0866]], "relaxed_in": "r²SCAN", "starting_structure": "a calculated one from the Alexandria database"}, "values": {"sites": {"Au": {"Vzz_1e21_V_per_m2": 8.87, "asymmetry": 0.96, "Vzz_axis": "at 80° to its shortest bond (to Ge)", "isotope": "197Au", "quadrupole_coupling_size_MHz": 117, "highest_NQR_line_MHz": 67.1}, "Ge": {"Vzz_1e21_V_per_m2": 1.95, "asymmetry": 0.57, "isotope": "73Ge", "quadrupole_coupling_size_MHz": 9.23, "highest_NQR_line_MHz": 1.5}, "S": {"Vzz_1e21_V_per_m2": -5.02, "asymmetry": 0.42, "isotope": "33S", "quadrupole_coupling_size_MHz": 8.42, "highest_NQR_line_MHz": 4.33}}}, "ground_state": {"method": "r²SCAN", "program": "dft", "energy_above_hull_meV_per_atom": 67, "magnetic_order": "none"}, "notes_on_the_results": {"notes": ["By Löwdin's projections in the DFT code, Au's d orbitals hold 9.48 electrons, and dxy + dx²−y² − (dxz + dyz)/2 − dz² is −0.08, with z along the axis of Vzz. These counts move charge from anions to cations, so they compare only between sites with like neighbours, and to about 0.03 electron. A positive imbalance makes Vzz more positive, but uneven p orbitals, which aren't counted, often outweigh it.", "The gradient at Au is less sure than the known error says. Those of linear gold(I) were 11 to 38% too small, and those of square-planar gold(III) up to 1.9 mm/s off, most of all where the measured one is near zero.", "At Ge and S, a coarser mesh of k-points may change the gradient by up to a quarter, or by 0.04 × 10²¹ V/m² where it is small.", "Where the asymmetry is near 1, Vzz's sign and axis say little."]}, "run_times": {"this_property": ["r²SCAN single point with electric field gradients (12 atoms, 810 k-points): 1.9 min on 4 vCPUs (Intel Xeon).", "r²SCAN single point with electric field gradients on a coarser k-mesh as a check (12 atoms, 360 k-points): 31 s on 4 vCPUs (Intel Xeon).", "r²SCAN single point (12 atoms, 360 k-points): 48 s on 4 vCPUs (AMD EPYC).", "Together these used 13 vCPU-minutes."]}}